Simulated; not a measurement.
{"formula": "Sc2PdAl3", "space_group": "P6_3/mmc", "property": "relaxed structure and formation energy", "method": {"name": "r²SCAN", "program": "dft", "known_error": "On alloys and other crystals with few anions or none in our tests, it missed measured formation enthalpies by 0.05 eV per atom and volumes by 1.5% on average. Its competing phases and elements may have used any of our builds. Put on one zero, their energies agreed within 0.13 meV per atom in nine of ten, but about one magnetic run in fifty ended in another state."}, "notes": ["A learned potential took the relaxation's first steps, and DFT finished it. No distortion of lower symmetry was looked for, except any that an order of spins or orbitals brings, so the crystal may be unstable against one.", "The hull is built from a list of measured and predicted phases of these elements, in the same method. Most of those were relaxed by a learned potential and then loosely by DFT, which in a few left the potential's cell as it was.", "In our tests the cohesive energies of 22 transition metals missed by 0.4 eV per atom on average, and a compound carries its elements' errors in proportion.", "The states at the Fermi level are averaged over about 0.1 eV.", "The formation energy is relative to hcp Sc (ferromagnetic in r²SCAN, unlike the real metal; the moments lower that metal by about 40 meV per Sc atom), fcc Pd (ferromagnetic in r²SCAN, unlike the real metal; the moments lower that metal by about 10 meV per Pd atom) and fcc Al.", "Our list of phases has no other structure of this formula, so none was compared."], "caution": "Some of these results are doubtful; see the notes after them.", "structure": {"cell": {"a": 5.349, "c": 8.447}, "sites": [["Sc", "4f", "1/3", "2/3", 0.0642], ["Pd", "2a", 0, 0, 0], ["Al", "6h", 0.8315, 0.663, 0.25]], "relaxed_in": "r²SCAN", "before_relaxation": {"source": "a calculated one from the Open Quantum Materials Database", "space_group": "P6_3/mmc", "cell": {"a": 5.366, "c": 8.471}, "sites": [["Sc", "4f", "1/3", "2/3", 0.0645], ["Pd", "2a", 0, 0, 0], ["Al", "6h", 0.8311, 0.6622, 0.25]]}}, "values": {"formation_energy_eV_per_atom": -0.743, "energy_above_hull_meV_per_atom": 0, "cohesive_energy_eV_per_atom": 4.56, "band_gap_eV": 0.0, "states_at_fermi_level_per_eV_per_atom": 0.61, "unenhanced_sommerfeld_coefficient_mJ_per_K2_per_mol_of_atoms": 1.44, "density_g_per_cm3": 4.4, "volume_Å3_per_atom": 17.44, "magnetic_order": "ferromagnetic", "kind_of_order_is_decided_in_this_method": false, "net_moment_μB_per_formula_unit": 1.03, "dimensions_of_bonding": 3, "is_polar": false, "nearest_neighbours_Å": {"Pd–Al": 2.63, "Sc–Al": 3.06}, "neighbours": {"Sc": "9 Al (3 at 3.06 and 6 at 3.10 Å), 3 Pd at 3.14 Å and 4 Sc (1 at 3.14 and 3 at 3.27 Å)", "Pd": "6 Al at 2.63 Å and 6 Sc at 3.14 Å [icosahedron]", "Al": "2 Pd at 2.63 Å, 4 Al (2 at 2.64 and 2 at 2.70 Å) and 6 Sc (2 at 3.06 and 4 at 3.10 Å) [icosahedron]"}, "lowest_mixture_of_other_formulas": [{"formula": "Sc6Pd5Al7", "space_group": "P6_3/mcm", "share_of_atoms": 0.6, "formation_energy_eV_per_atom": -0.864, "structure_is_by_analogy": true}, {"formula": "ScAl2", "space_group": "Fd-3m", "share_of_atoms": 0.4, "formation_energy_eV_per_atom": -0.53, "structure_is_from": "the Materials Project"}], "energy_above_that_mixture_meV_per_atom": -12}, "notes_on_the_results": {"notes": ["The relaxed crystal is itself among the listed phases, one from OQMD.", "The magnetic order is undecided, since the lowest states are too close to rank with confidence. DFT often gives a metal weak moments that the real one lacks, so this one's may not be real."]}, "run_times": {"relaxation_and_ground_state": ["The learned potential PET-MAD, first guess at the structure, which DFT may not use (12 atoms): 11 s on 4 vCPUs (Intel Xeon).", "r²SCAN single point, 3 runs (12 atoms): from 7 s (320 k-points, light settings) to 20 s (320 k-points, spin-polarised, light settings) on 4 vCPUs (AMD EPYC), summing to 39 s.", "r²SCAN single point, 5 runs (spin-polarised): from 12 s (12 atoms, 486 k-points) to 45 s (24 atoms, 160 k-points, light settings) on 16 vCPUs (AMD EPYC), summing to 2.2 min.", "r²SCAN relaxation (12 atoms, 245 k-points, spin-polarised, 5 steps): 13 s on 16 vCPUs (AMD EPYC).", "r²SCAN single point, 2 runs (12 atoms, 320 k-points, spin-polarised, light settings): 67 to 96 s each on 4 vCPUs (AMD EPYC).", "r²SCAN single point, 3 runs (spin-polarised, light settings): from 17 s (12 atoms, 320 k-points) to 37 s (24 atoms, 160 k-points) on 16 vCPUs (AMD EPYC), summing to 86 s.", "r²SCAN single point with band energies (12 atoms, 600 k-points, bands at 95 k-points, spin-polarised): 10 s on 16 vCPUs (AMD EPYC).", "Together these used 78 vCPU-minutes."]}}